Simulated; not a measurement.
{"formula": "ErNiSi2", "space_group": "Cmcm", "property": "Bader charges", "method": {"name": "r²SCAN, with Bader's analysis of the density", "program": "our DFT code", "known_error": "In our tests on ten compounds of lanthanides with 4f in the core, our DFT code's charge on the lanthanide was 0.03 to 0.08 e higher than VASP's, and no other element's differed by more."}, "notes": ["Sites are numbered by element in the order of the structure's list, and are given only where an element's atoms differ by 0.05 e or more.", "A Bader charge is not an oxidation state: in a salt it's usually smaller, and in an alloy it also counts how the atoms share the space.", "Our own script averages the atoms' charges, and gives any maximum of the density on a bond between two like atoms of a non-metal or metalloid to those atoms.", "Electrons between the atoms, as in an electride, count as an atom's unless the density has a maximum there.", "The remaining notes are on the crystal's structure and ground state.", "Er is calculated as trivalent, with its 4f electrons held in the core, so their moment and levels are left out. Its PAW file is pslibrary's, regenerated with an added f projector that was set by agreement with VASP."], "values": {"mean_charges_e": {"Er": 1.62, "Ni": -1.04, "Si": -0.29}, "charges_of_unlike_sites_e": {"Si1": -0.73, "Si2": 0.15}, "mean_basin_volumes_Å3": {"Er": 15.0, "Ni": 14.7, "Si": 16.7}}, "structure": {"cell": {"a": 3.924, "b": 16.383, "c": 3.922}, "sites": [["Er", "4c", 0, 0.1061, 0.25], ["Ni", "4c", 0, 0.3235, 0.25], ["Si", "4c", 0, 0.46, 0.25], ["Si", "4c", 0, 0.7496, 0.25]], "relaxed_in": "r²SCAN", "starting_structure": "a measured one from the Crystallography Open Database"}, "ground_state": {"method": "r²SCAN", "program": "our DFT code", "energy_above_hull_meV_per_atom": 0, "magnetic_order_without_4f_moments": "none"}, "run_times": {"this_property": ["Our DFT code, r²SCAN single point with Bader charges (8 atoms, 720 k-points): 35 s on 4 vCPUs (AMD EPYC)."]}}